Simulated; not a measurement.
{"step": "HCl* → Cl* + H*", "face": "RuAl(100)", "about": "Part of a network of reactions for the thermal atomic layer deposition of RuAl on itself. The slab was cut from the crystal at rev-vdW-DF2's lattice (a = 2.993 Å), and is 8.8 Å thick, with its lowest 57% of atoms held and Al outermost. In rev-vdW-DF2 it had the lowest surface energy of 8 endings of 5 low-index faces that aren't polar, each in its smallest cell, at chemical potentials midway between those of the film's equilibria with its two neighbouring solids. In rev-vdW-DF2's tests of this slab with Cl, CO and an adatom, a finer k-mesh than the energies' moved an energy of adsorption by up to 0.02 eV (0.9%), a wider cell (where the site was the same) by 0.02 eV (0.9%), and more held layers by 0.02 eV (1.2%), where the percentages are of those energies' mean size.", "method": "Plane-wave PAW DFT in our DFT code. rev-vdW-DF2 made the structures and vibrations, from starts that learned potentials proposed, and r²SCAN+rVV10, optB88-vdW and RPBE are single points on those structures. optB88-vdW is close kin to rev-vdW-DF2, so their agreement shows little, and RPBE has no dispersion, so it binds large fragments too weakly. A star marks what is adsorbed. Each fragment is alone in its cell on a clean face, where a film that grows is crowded and rough. Energies are electronic, with no zero-point energy unless they say so. The slab is Al48Ru36, with its lowest 48 atoms held, in a cell of 1.07 nm² by 27.5 Å, with a dipole correction. Its k-mesh is 2×2 shifted for structures and 3×3 for energies, which are extrapolated from a Gaussian smearing of 0.2 eV. Each energy had a search for lower electronic states. rev-vdW-DF2's also tested for a magnet, and the other methods have spin only where it found one. Wavenumbers are with the slab held still, so by the reduced mass the stretch of a bond to one of its atoms is too low, by up to about half where that atom is much the lighter. Reactants and products are each at their lowest found, and apart, from runs that aren't among those timed here. Free molecules and solids were relaxed in rev-vdW-DF2 too, in cells and meshes of their own, and each method has one cutoff for them and the slab. Atoms count as bonded within 1.22 times the sum of their covalent radii plus 0.1 Å, and hollows of different stacking aren't told apart.", "search": "The learned potential PET-MAD began 18 scans and 40 guesses with the bonds half made, and refined the lowest, which it also tried at 24 other places. Another learned potential climbed from 32 copies of the lowest tops. DFT tried 1 of the lowest paths, and a lower one may exist. Moves between sites and conformers are taken to be faster than the step. One calculator jumped between all these structures, which is the likely cause of any warning on its trajectory's energy.", "known_errors": ["Against 15 barriers of small molecules on Ru, Rh, Ir and NiAl, derived from measurements (three are those of functionals that match molecular beams, one of them RPBE), the mean absolute error was 0.41 eV (46% of the mean size) in rev-vdW-DF2, 0.50 (55%) in r²SCAN+rVV10, 0.35 (39%) in optB88-vdW and 0.16 (18%) in RPBE. On average rev-vdW-DF2 put the 7 from the gas 0.56 eV (77%) too low, the 5 splittings on the surface 0.29 eV (31%) too low and the 3 recombinations 0.28 eV (22%) too high. In rev-vdW-DF2, 29 differences between them of over 0.2 eV (0.87 on average) were 58% off, and 86% had the right sign. So rev-vdW-DF2 missed our pass mark (0.2 eV and 25%, with differences under 50% off and 85% right in sign). RPBE met it. Trends between faces are barely tested. No measured case had a halogen, a precursor or a large ligand, or was on Mo or a silicide.", "A random 162 steps were searched again on PET-MAD alone, about three times as hard and from another seed. In rev-vdW-DF2 its top was over 0.1 eV lower (about 14% of a typical barrier) in 24, and that much higher in 11. Only 10 of the lower ones were converged saddles that lead to the products, and those were at most 0.5 eV lower.", "As a test of the program alone, VASP made r²SCAN+rVV10 single points on the same structures for 1099 steps of smaller fragments without spin. Its barriers differed from our DFT code's by a mean 0.004 eV (0.6% of their mean size), and by at most 0.03."], "outcome": "In DFT a rough band between a minimum of the reactants and one of the products showed no saddle above both, so the top is the highest minimum on it.", "top_above_the_reactants_eV": {"rev-vdW-DF2": 0.15, "r²SCAN+rVV10": 0.15, "optB88-vdW": 0.14, "RPBE": 0.08, "range": "0.07 eV, 54% of their mean size (0.01 eV without RPBE)"}, "top_above_the_free_molecule_eV": {"rev-vdW-DF2": -0.14, "r²SCAN+rVV10": -0.15, "optB88-vdW": -0.18, "RPBE": 0.03, "range": "0.21 eV, 168% of their mean size (0.04 eV without RPBE)", "signs": "too near zero to tell"}, "reaction_energy_eV": {"rev-vdW-DF2": -1.83, "r²SCAN+rVV10": -1.73, "optB88-vdW": -1.97, "RPBE": -1.82, "range": "0.24 eV, 13% of their mean size (0.24 eV without RPBE)", "signs": "agree"}, "rates": {"about": "By transition-state theory, at kT/h over the highest in free energy of the top and the two sides, with no tunnelling, diffusion or count of equivalent paths. Where two fragments meet, a constant is per site, and is to be multiplied by both coverages. The adsorbate's atoms vibrate harmonically on a rigid slab, with imaginary modes and those under 50 cm⁻¹ raised to that, which understates the entropy of what is loosely bound.", "°C": [200, 300, 400], "forward": {"rev-vdW-DF2_zero_point_change_to_the_top_eV": 0.01, "rev-vdW-DF2_prefactor_over_the_top_at_300_°C_per_s": "5.0e+13", "log10_rate_constant_per_s": {"rev-vdW-DF2": [11.8, 12.2, 12.6], "r²SCAN+rVV10": [11.8, 12.2, 12.5], "optB88-vdW": [12.0, 12.4, 12.7], "RPBE": [12.6, 12.9, 13.1], "range": [0.8, 0.7, 0.6], "range_without_RPBE": [0.2, 0.2, 0.2]}}, "backward": {"rev-vdW-DF2_zero_point_change_to_the_top_eV": 0.01, "rev-vdW-DF2_prefactor_over_the_top_at_300_°C_per_s": "3.0e+14", "log10_rate_constant_per_s": {"rev-vdW-DF2": [-6.9, -3.0, -0.3], "r²SCAN+rVV10": [-5.8, -2.2, 0.4], "optB88-vdW": [-8.3, -4.2, -1.3], "RPBE": [-6.0, -2.3, 0.3], "range": [2.5, 2.0, 1.7], "range_without_RPBE": [2.5, 2.0, 1.7]}}, "from_the_gas": {"about": "Of an ideal gas that is trapped at every collision, and then either leaves or takes this step, on 15 sites a nm².", "collisions_per_site_and_s_at_10_Pa": [13000.0, 12000.0, 11000.0], "log10_chance_per_collision": {"rev-vdW-DF2": [-0.1, -0.1, -0.1], "r²SCAN+rVV10": [-0.1, -0.1, -0.1], "optB88-vdW": [0.0, -0.1, -0.1], "RPBE": [-1.3, -1.0, -0.8], "range": [1.3, 0.9, 0.7], "range_without_RPBE": [0.1, 0.0, 0.0]}}}, "in_rev-vdW-DF2": {"apart": {"HCl*": "no bond to the slab", "Cl*": "Cl to 1 Al", "H*": "H to 1 Al"}, "along_the_path": {"before": {"eV_against_the_top_on_the_structures_mesh": 0.0, "parting_Cl1–H2_Å": 1.3, "bonded": "no bond to the slab"}, "top": {"eV_against_the_top_on_the_structures_mesh": 0.0, "parting_Cl1–H2_Å": 1.3, "bonded": "no bond to the slab"}, "after": {"eV_against_the_top_on_the_structures_mesh": -1.86, "parting_Cl1–H2_Å": 2.88, "bonded": "Cl to 1 Al; H to 1 Ru"}}, "at_the_top": {"bonds_to_the_slab_Å": "none, and the nearest contact is 3.51 Å", "own_bonds_Å": {"Cl1–H2": 1.3}, "bader_charge_e": -0.05, "bader_charges_e": {"Cl1": -0.31, "H2": 0.26}, "work_function_eV": {"clean": 3.36, "with_it": 3.0}, "largest_move_of_a_slab_atom_Å": 0.01, "wavenumbers_cm-1": "12 17 35 155 170 2764", "structure_Å": "Cl1 0.00 0.00 3.33; H2 0.51 0.02 4.52"}}, "notes": ["No barrier was sought between the gas and its adsorbed state."], "run_times": ["a search for a fragment's poses with the learned potential PET-MAD (86 atoms): 127 s on 16 vCPUs (AMD EPYC).", "a search for a step's saddles with the learned potential PET-MAD (86 atoms): 1,517 s on 16 vCPUs (AMD EPYC).", "rev-vdW-DF2 search for a saddle and its ends in our DFT code, with the learned potential PET-MAD choosing the steps (86 atoms): 1,429 s on 16 vCPUs (AMD EPYC).", "rev-vdW-DF2 relaxation of a slab in our DFT code (84 atoms): 28 s on 16 vCPUs (AMD EPYC).", "rev-vdW-DF2 single point on a slab in our DFT code, with a search for lower electronic states, 3 runs (84 to 86 atoms): 16 to 434 s each on 16 vCPUs (AMD EPYC).", "r²SCAN+rVV10 single point on a slab in our DFT code, with a search for lower electronic states, 2 runs (84 to 86 atoms): 105 to 214 s each on 16 vCPUs (AMD EPYC).", "optB88-vdW single point on a slab in our DFT code, with a search for lower electronic states, 2 runs (84 to 86 atoms): 30 to 78 s each on 16 vCPUs (AMD EPYC).", "RPBE single point on a slab in our DFT code, with a search for lower electronic states, 2 runs (84 to 86 atoms): 25 to 49 s each on 16 vCPUs (AMD EPYC).", "searches for saddles and their ends with a learned potential, and not DFT (86 atoms): 13 s on one shared H100.", "rev-vdW-DF2 force constants of an adsorbate by finite differences in our DFT code (86 atoms): 305 s on 16 vCPUs (Intel Xeon)."]}